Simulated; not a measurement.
{"material": "NbPt₂ on AlGaSb₂(001)", "family": "metallic compounds on III–V and II–VI semiconductors", "design": {"semiconductor": "AlGaSb2", "face": "(001)", "contact": "NbPt2"}, "name": "NbPt₂ on AlGaSb₂(001)", "semiconductor": "AlGaSb2", "semiconductor_face": "(001)", "contact": "NbPt2", "contact_structure": "relaxed from COD 1523673", "contact_space_group": "Immm", "spin": "none, so any magnetic order is left out", "terminating_element": null, "segregated_element": null, "method": "Periodic cells of alternating semiconductor and contact, each with two interfaces and its own orientation of the contact, which takes the strain. The learned potential PET-MAD chose each cell's endings and arrangement. Our DFT code then relaxed all but the semiconductor's middle in r²SCAN (PAW, 480 eV). A barrier joins r²SCAN's Fermi level to the bulk's HSE06 band edges through the electrostatic potential in that middle, with spin–orbit coupling in the valence edge. It and the interface energy are means of the cell's two interfaces. The interface energy is against the bulk semiconductor and the strained contact, whose strain energy is the learned potential's, at the chemical potentials given, which are in the middle of any range that is left free, and against the pure element for any added atoms. That with no reservoir has each cell at the potentials that favour it least, of those that the two crystals allow with the difference between the two mixed elements held as given. A relaxation has settled once its forces are under 0.12 eV/Å and the next step promises under 0.03 eV, or once they are under 0.35 eV/Å and two steps have gained under 0.03 eV.", "check_against_measurements": {"summary": "This method failed its comparison with measurements on such contacts. Against 47 published barriers of cleanly laid contacts on III–V crystals, nearly all pure metals and two on an antimony-covered face, it was 0.30 eV off (root mean square), and 0.19 eV too low on average. The difference between two contacts on one crystal was 0.22 eV off, which is worse than the 0.17 eV of predicting none, though the difference between two semiconductors under one metal did beat that. These compounds, the ordered alloys and interface energies are unchecked. So these values are this method's, and aren't known to be a real contact's.", "properties": {}}, "notes": ["every interface is clean and at 0 K; the search lets the outer 3 to 4 Å of each crystal mix, which for a reactive metal can take up most or all of the contact, as that may be only 11 Å thick", "the search is short and can miss the lowest arrangement, and the barriers have no image lowering or band bending", "the k-mesh is shifted to leave out the zone's centre, so states at a band's very edge aren't sampled; a negative barrier means that the Fermi level lies in the band, and its size is rough", "VASP supplied the band edges' small steps from the k-mesh to the true extrema, and the spin–orbit shift", "the two mixed elements' chemical potentials differ as the energies of formation of AlSb and GaSb do, or as nearly as the contact allows", "AlGaSb₂ is an ordered crystal, which stands for the alloy with equal parts", "a parent compound's calculated gap is 0.2 to 0.4 eV too narrow, so this crystal's is probably narrower than the real alloy's"], "caution": "Some of these results are doubtful; see the notes after them.", "electron_barrier_eV": 0.54, "hole_barrier_eV": 0.31, "hse06_band_gap_eV": 0.85, "interface_energy_J_per_m2": 0.27, "interface_energy_with_no_reservoir_J_per_m2": 1.03, "values_are": "means over the cells", "cells_without_a_result": 0, "barrier_standard_error_eV": 0.07, "barrier_standard_error_is": "from the difference between a cell's two interfaces", "chemical_potentials_against_the_elements_eV": {"Al": -0.3, "Ga": -0.23, "Sb": -0.23, "Nb": -1.16, "Pt": -0.58}, "cells": [{"contact_face": "(001)", "contact_strains_percent": [4.1, -1.8], "area_angstrom2": 114.0, "formula": "Al33Ga25Nb30Pt77Sb48", "electron_barrier_eV": 0.51, "hole_barrier_eV": 0.34, "interface_energy_J_per_m2": 0.26, "rough_electron_barriers_at_the_semiconductors_upper_and_lower_faces_from_the_field_in_its_middle_eV": [0.57, 0.44], "depth_of_the_deepest_atom_whose_bonding_differs_from_the_bulks_angstrom": 4.5, "k_mesh": [4, 2, 1], "largest_force_eV_per_angstrom": 0.108, "relaxation_settled": true, "thickest_mixed_layer_angstrom": 2.8, "contact_atoms": 107, "contact_atoms_over_3.6_angstrom_from_the_semiconductors": 56, "structure_from_the_learned_potential": {"lattice_angstrom": [[4.358, 8.716, 0.0], [-8.716, 8.716, 0.0], [0.632, 3.615, 40.668]], "species": ["Nb", "Nb", "Nb", "Nb", "Nb", "Nb", "Nb", "Nb", "Nb", "Nb", "Pt", "Pt", "Pt", "Pt", "Pt", "Pt", "Pt", "Pt", "Pt", "Pt", "Pt", "Pt", "Al", "Al", "Al", "Pt", "Pt", "Pt", "Al", "Pt", "Al", "Al", "Al", "Al", "Pt", "Pt", "Pt", "Pt", "Sb", "Sb", "Sb", "Sb", "Sb", "Sb", "Ga", "Ga", "Ga", "Ga", "Ga", "Ga", "Sb", "Sb", "Sb", "Sb", "Sb", "Sb", "Al", "Al", "Al", "Al", "Al", "Al", "Sb", "Sb", "Sb", "Sb", "Sb", "Sb", "Ga", "Ga", "Ga", "Ga", "Ga", "Ga", "Sb", "Sb", "Sb", "Sb", "Sb", "Sb", "Al", "Al", "Al", "Al", "Al", "Al", "Sb", "Sb", "Sb", "Sb", "Sb", "Sb", "Ga", "Ga", "Ga", "Ga", "Ga", "Ga", "Sb", "Sb", "Sb", "Sb", "Sb", "Sb", "Al", "Al", "Al", "Al", "Al", "Al", "Sb", "Sb", "Sb", "Sb", "Sb", "Sb", "Ga", "Ga", "Ga", "Ga", "Ga", "Ga", "Sb", "Sb", "Sb", "Sb", "Pt", "Pt", "Sb", "Pt", "Pt", "Pt", "Sb", "Al", "Ga", "Al", "Al", "Pt", "Al", "Al", "Pt", "Al", "Pt", "Pt", "Al", "Pt", "Pt", "Pt", "Pt", "Pt", "Pt", "Pt", "Pt", "Nb", "Nb", "Nb", "Nb", "Nb", "Nb", "Nb", "Nb", "Nb", "Nb", "Pt", "Pt", "Pt", "Pt", "Pt", "Pt", "Pt", "Pt", "Pt", "Pt", "Pt", "Pt", "Pt", "Pt", "Pt", "Pt", "Pt", "Pt", "Pt", "Pt", "Nb", "Nb", "Nb", "Nb", "Nb", "Nb", "Nb", "Nb", "Nb", "Nb", "Pt", "Pt", "Pt", "Pt", "Pt", "Pt", "Pt", "Pt", "Pt", "Pt", "Pt", "Pt", "Pt", "Pt", "Pt", "Pt", "Pt", "Pt", "Pt", "Pt"], "cartesian_positions_angstrom": [[1.752, 9.545, -15.083], [-4.328, 13.064, -15.028], [-6.504, 8.747, -14.997], [-0.437, 5.158, -14.934], [0.442, 12.3, -14.94], [-3.013, 10.542, -14.943], [3.075, 6.906, -14.868], [-1.706, 7.902, -14.905], [-5.197, 6.179, -14.893], [0.86, 2.574, -14.884], [-0.466, 10.071, -13.57], [-1.944, 12.632, -13.526], [-4.099, 8.397, -13.614], [-3.271, 15.228, -13.484], [1.991, 4.774, -13.48], [-2.74, 5.674, -13.516], [-5.401, 10.956, -13.483], [0.629, 7.405, -13.463], [-1.666, 2.861, -13.514], [-0.22, 0.349, -13.455], [0.749, 2.642, -12.2], [-5.135, 6.406, -12.034], [-4.494, 13.312, -12.111], [1.928, 9.309, -12.156], [-6.977, 8.462, -11.907], [-1.843, 8.03, -11.996], [0.498, 12.233, -11.83], [2.951, 6.864, -11.709], [0.657, 5.792, -11.55], [-3.268, 11.091, -11.511], [-0.942, 10.176, -11.121], [-4.15, 8.658, -11.135], [-1.715, 12.941, -11.032], [-2.914, 5.889, -10.999], [-1.124, 4.18, -11.006], [-5.989, 10.411, -10.779], [-3.1, 14.997, -10.611], [0.56, 8.332, -10.24], [1.264, 11.05, -9.518], [0.4, 2.21, -9.463], [-5.118, 6.495, -9.163], [-0.87, 6.249, -9.18], [-5.163, 15.391, -9.122], [-4.171, 10.927, -9.031], [-4.351, 4.203, -7.774], [-4.361, 8.679, -7.656], [-4.404, 13.23, -7.691], [-0.016, 0.101, -7.772], [0.053, 4.2, -7.677], [0.062, 8.746, -7.816], [-2.179, 13.075, -6.152], [-6.537, 8.716, -6.152], [2.179, 4.358, -6.152], [2.179, 8.716, -6.152], [-2.179, 4.358, -6.152], [-2.179, 8.716, -6.152], [-2.179, 10.896, -4.608], [-6.537, 6.537, -4.608], [-6.537, 10.896, -4.608], [2.179, 6.537, -4.608], [-2.179, 2.179, -4.608], [-2.179, 6.537, -4.608], [0.0, 10.896, -3.064], [-4.358, 6.537, -3.064], [-4.358, 10.896, -3.064], [-4.358, 15.254, -3.064], [0.0, 2.179, -3.064], [0.0, 6.537, -3.064], [-4.358, 4.358, -1.532], [-4.358, 8.716, -1.532], [-4.358, 13.075, -1.532], [0.0, 0.0, -1.532], [0.0, 4.358, -1.532], [0.0, 8.716, -1.532], [-2.179, 13.075, 0.0], [-6.537, 8.716, 0.0], [2.179, 4.358, 0.0], [2.179, 8.716, 0.0], [-2.179, 4.358, 0.0], [-2.179, 8.716, 0.0], [-2.179, 10.896, 1.544], [-6.537, 6.537, 1.544], [-6.537, 10.896, 1.544], [2.179, 6.537, 1.544], [-2.179, 2.179, 1.544], [-2.179, 6.537, 1.544], [0.0, 10.896, 3.088], [-4.358, 6.537, 3.088], [-4.358, 10.896, 3.088], [-4.358, 15.254, 3.088], [0.0, 2.179, 3.088], [0.0, 6.537, 3.088], [-4.358, 4.358, 4.62], [-4.358, 8.716, 4.62], [-4.358, 13.075, 4.62], [0.0, 0.0, 4.62], [0.0, 4.358, 4.62], [0.0, 8.716, 4.62], [-2.179, 13.075, 6.152], [-6.537, 8.716, 6.152], [2.179, 4.358, 6.152], [2.179, 8.716, 6.152], [-2.179, 4.358, 6.152], [-2.179, 8.716, 6.152], [-2.235, 10.893, 7.713], [-6.465, 6.563, 7.712], [-6.52, 10.868, 7.674], [2.11, 6.538, 7.709], [-2.171, 2.166, 7.66], [-2.068, 6.555, 7.682], [-0.0, 10.773, 9.174], [0.011, 2.021, 9.174], [-4.41, 10.844, 9.31], [-4.368, 15.326, 9.169], [-4.224, 6.677, 9.222], [-0.012, 6.656, 9.389], [-4.28, 4.354, 10.527], [-0.268, 4.239, 10.583], [3.704, 8.654, 10.838], [-4.592, 13.176, 10.667], [-3.96, 8.754, 11.094], [0.109, 8.925, 11.286], [-2.2, 11.733, 11.853], [-6.328, 6.428, 11.971], [1.881, 4.573, 12.229], [-2.201, 2.986, 12.148], [2.215, 9.008, 12.734], [-2.038, 9.121, 12.805], [-1.246, 6.496, 12.876], [-0.113, 13.226, 13.017], [-3.954, 13.671, 13.1], [-5.267, 8.541, 13.209], [-7.354, 10.334, 13.193], [-5.219, 15.783, 13.595], [-4.074, 10.552, 14.015], [-1.113, 11.453, 14.445], [0.226, 8.695, 14.338], [1.152, 6.271, 14.191], [-2.307, 4.31, 14.499], [-3.412, 7.64, 14.604], [-5.908, 12.311, 14.514], [-2.045, 14.178, 14.593], [-0.91, 2.258, 14.59], [0.868, 10.81, 15.813], [0.471, 4.082, 15.53], [-1.309, 6.435, 15.69], [2.557, 8.395, 15.669], [-6.992, 10.07, 15.811], [-4.635, 14.593, 15.75], [-1.865, 9.424, 15.738], [-4.18, 5.144, 15.823], [-3.278, 12.076, 15.799], [-5.67, 7.582, 15.858], [1.54, 6.207, 17.133], [-4.556, 9.841, 17.2], [-8.09, 8.006, 17.256], [-5.843, 12.349, 17.239], [-0.678, 1.738, 17.231], [-1.112, 11.63, 17.424], [0.216, 8.694, 17.385], [-3.312, 7.264, 17.416], [-2.404, 14.246, 17.402], [-1.997, 4.296, 17.372], [-4.318, 5.013, 18.643], [-2.142, 9.38, 18.596], [-5.668, 7.677, 18.656], [-3.507, 11.993, 18.623], [-6.967, 10.198, 18.588], [-4.842, 14.527, 18.596], [0.437, 4.009, 18.398], [2.588, 8.348, 18.587], [-0.912, 6.564, 18.53], [1.281, 10.921, 18.644], [-2.384, 14.155, 20.119], [-4.545, 9.806, 20.073], [-8.079, 8.001, 20.072], [-5.921, 12.357, 20.092], [-0.655, 1.857, 20.082], [1.456, 6.175, 20.057], [-1.95, 4.438, 20.093], [0.172, 8.777, 20.12], [-3.232, 7.173, 20.124], [-1.077, 11.53, 20.129], [-4.826, 14.54, 21.476], [-6.972, 10.167, 21.481], [2.593, 8.365, 21.485], [0.433, 3.993, 21.483], [1.302, 10.961, 21.511], [-0.887, 6.621, 21.502], [-4.35, 4.983, 21.513], [-2.178, 9.352, 21.52], [-5.66, 7.632, 21.504], [-3.489, 11.98, 21.503], [-2.394, 14.154, 22.903], [-4.558, 9.783, 22.882], [-8.075, 7.995, 22.877], [-5.891, 12.35, 22.887], [-0.675, 1.833, 22.904], [1.495, 6.199, 22.877], [-1.978, 4.447, 22.869], [0.193, 8.814, 22.91], [-3.249, 7.149, 22.894], [-1.068, 11.505, 22.897], [-4.813, 14.524, 24.358], [-6.969, 10.177, 24.368], [2.58, 8.373, 24.374], [0.418, 4.013, 24.365], [1.286, 10.967, 24.391], [-0.889, 6.642, 24.364], [-4.358, 4.965, 24.336], [-2.17, 9.333, 24.369], [-5.633, 7.616, 24.343], [-3.462, 11.959, 24.319]]}, "structure_relaxed_in_r2scan": {"lattice_angstrom": [[4.358, 8.716, 0.0], [-8.716, 8.716, 0.0], [0.608, 3.589, 40.62]], "species": ["Nb", "Nb", "Nb", "Nb", "Nb", "Nb", "Nb", "Nb", "Nb", "Nb", "Pt", "Pt", "Pt", "Pt", "Pt", "Pt", "Pt", "Pt", "Pt", "Pt", "Pt", "Pt", "Al", "Al", "Al", "Pt", "Pt", "Pt", "Al", "Pt", "Al", "Al", "Al", "Al", "Pt", "Pt", "Pt", "Pt", "Sb", "Sb", "Sb", "Sb", "Sb", "Sb", "Ga", "Ga", "Ga", "Ga", "Ga", "Ga", "Sb", "Sb", "Sb", "Sb", "Sb", "Sb", "Al", "Al", "Al", "Al", "Al", "Al", "Sb", "Sb", "Sb", "Sb", "Sb", "Sb", "Ga", "Ga", "Ga", "Ga", "Ga", "Ga", "Sb", "Sb", "Sb", "Sb", "Sb", "Sb", "Al", "Al", "Al", "Al", "Al", "Al", "Sb", "Sb", "Sb", "Sb", "Sb", "Sb", "Ga", "Ga", "Ga", "Ga", "Ga", "Ga", "Sb", "Sb", "Sb", "Sb", "Sb", "Sb", "Al", "Al", "Al", "Al", "Al", "Al", "Sb", "Sb", "Sb", "Sb", "Sb", "Sb", "Ga", "Ga", "Ga", "Ga", "Ga", "Ga", "Sb", "Sb", "Sb", "Sb", "Pt", "Pt", "Sb", "Pt", "Pt", "Pt", "Sb", "Al", "Ga", "Al", "Al", "Pt", "Al", "Al", "Pt", "Al", "Pt", "Pt", "Al", "Pt", "Pt", "Pt", "Pt", "Pt", "Pt", "Pt", "Pt", "Nb", "Nb", "Nb", "Nb", "Nb", "Nb", "Nb", "Nb", "Nb", "Nb", "Pt", "Pt", "Pt", "Pt", "Pt", "Pt", "Pt", "Pt", "Pt", "Pt", "Pt", "Pt", "Pt", "Pt", "Pt", "Pt", "Pt", "Pt", "Pt", "Pt", "Nb", "Nb", "Nb", "Nb", "Nb", "Nb", "Nb", "Nb", "Nb", "Nb", "Pt", "Pt", "Pt", "Pt", "Pt", "Pt", "Pt", "Pt", "Pt", "Pt", "Pt", "Pt", "Pt", "Pt", "Pt", "Pt", "Pt", "Pt", "Pt", "Pt"], "cartesian_positions_angstrom": [[1.75, 9.611, -15.045], [-4.328, 13.054, -14.991], [-6.5, 8.773, -14.958], [-0.422, 5.172, -14.895], [0.459, 12.295, -14.936], [-3.021, 10.559, -14.954], [3.079, 6.922, -14.849], [-1.688, 7.89, -14.875], [-5.189, 6.201, -14.886], [0.863, 2.6, -14.846], [-0.53, 10.112, -13.568], [-1.967, 12.66, -13.527], [-4.056, 8.393, -13.619], [-3.241, 15.278, -13.499], [2.033, 4.78, -13.451], [-2.787, 5.694, -13.532], [-5.39, 10.897, -13.46], [0.649, 7.47, -13.447], [-1.632, 2.943, -13.523], [-0.266, 0.37, -13.464], [0.758, 2.617, -12.18], [-5.108, 6.412, -12.039], [-4.453, 13.379, -12.111], [1.853, 9.445, -12.152], [-7.103, 8.47, -11.857], [-1.825, 8.008, -11.998], [0.583, 12.113, -11.808], [2.96, 6.953, -11.737], [0.667, 5.84, -11.559], [-3.278, 11.153, -11.458], [-0.975, 10.191, -11.124], [-4.158, 8.683, -11.186], [-1.639, 12.936, -11.07], [-2.88, 5.834, -11.044], [-1.043, 4.214, -10.935], [-5.996, 10.385, -10.756], [-3.051, 15.002, -10.598], [0.506, 8.377, -10.233], [1.309, 11.03, -9.454], [0.439, 2.184, -9.411], [-5.078, 6.47, -9.16], [-0.924, 6.283, -9.139], [-5.159, 15.35, -9.148], [-4.147, 10.891, -8.998], [-4.352, 4.166, -7.743], [-4.36, 8.633, -7.642], [-4.405, 13.218, -7.687], [-0.014, 0.067, -7.764], [0.043, 4.215, -7.685], [0.051, 8.771, -7.793], [-2.179, 13.075, -6.152], [-6.537, 8.716, -6.152], [2.179, 4.358, -6.152], [2.179, 8.716, -6.152], [-2.179, 4.358, -6.152], [-2.179, 8.716, -6.152], [-2.179, 10.896, -4.608], [-6.537, 6.537, -4.608], [-6.537, 10.896, -4.608], [2.179, 6.537, -4.608], [-2.179, 2.179, -4.608], [-2.179, 6.537, -4.608], [0.0, 10.896, -3.064], [-4.358, 6.537, -3.064], [-4.358, 10.896, -3.064], [-4.358, 15.254, -3.064], [0.0, 2.179, -3.064], [0.0, 6.537, -3.064], [-4.358, 4.358, -1.532], [-4.358, 8.716, -1.532], [-4.358, 13.075, -1.532], [0.0, 0.0, -1.532], [0.0, 4.358, -1.532], [0.0, 8.716, -1.532], [-2.179, 13.075, 0.0], [-6.537, 8.716, 0.0], [2.179, 4.358, 0.0], [2.179, 8.716, 0.0], [-2.179, 4.358, 0.0], [-2.179, 8.716, 0.0], [-2.179, 10.896, 1.544], [-6.537, 6.537, 1.544], [-6.537, 10.896, 1.544], [2.179, 6.537, 1.544], [-2.179, 2.179, 1.544], [-2.179, 6.537, 1.544], [0.0, 10.896, 3.088], [-4.358, 6.537, 3.088], [-4.358, 10.896, 3.088], [-4.358, 15.254, 3.088], [0.0, 2.179, 3.088], [0.0, 6.537, 3.088], [-4.358, 4.358, 4.62], [-4.358, 8.716, 4.62], [-4.358, 13.075, 4.62], [0.0, 0.0, 4.62], [0.0, 4.358, 4.62], [0.0, 8.716, 4.62], [-2.179, 13.075, 6.152], [-6.537, 8.716, 6.152], [2.179, 4.358, 6.152], [2.179, 8.716, 6.152], [-2.179, 4.358, 6.152], [-2.179, 8.716, 6.152], [-2.229, 10.898, 7.722], [-6.443, 6.564, 7.698], [-6.525, 10.869, 7.688], [2.125, 6.54, 7.709], [-2.175, 2.166, 7.676], [-2.039, 6.554, 7.693], [-0.004, 10.791, 9.205], [0.01, 2.033, 9.193], [-4.408, 10.842, 9.326], [-4.343, 15.368, 9.138], [-4.197, 6.665, 9.219], [0.023, 6.659, 9.413], [-4.232, 4.359, 10.557], [-0.21, 4.245, 10.629], [3.744, 8.663, 10.865], [-4.544, 13.205, 10.609], [-3.92, 8.733, 11.053], [0.132, 8.928, 11.269], [-2.223, 11.709, 11.926], [-6.316, 6.425, 11.949], [1.936, 4.712, 12.261], [-2.156, 3.044, 12.219], [2.213, 9.067, 12.726], [-2.024, 9.061, 12.815], [-1.178, 6.459, 12.954], [-0.137, 13.253, 13.032], [-4.025, 13.75, 13.034], [-5.175, 8.487, 13.177], [-7.304, 10.291, 13.25], [-5.24, 15.857, 13.615], [-4.025, 10.552, 13.994], [-1.118, 11.509, 14.526], [0.259, 8.801, 14.305], [1.181, 6.305, 14.31], [-2.369, 4.425, 14.548], [-3.387, 7.637, 14.611], [-5.887, 12.272, 14.487], [-2.178, 14.225, 14.588], [-0.912, 2.346, 14.606], [0.93, 10.844, 15.856], [0.5, 4.084, 15.564], [-1.262, 6.494, 15.752], [2.565, 8.451, 15.733], [-7.014, 10.076, 15.847], [-4.662, 14.566, 15.75], [-1.887, 9.406, 15.743], [-4.401, 4.93, 15.882], [-3.326, 12.001, 15.88], [-5.653, 7.569, 15.85], [1.493, 6.231, 17.174], [-4.553, 9.784, 17.226], [-8.114, 8.017, 17.251], [-5.841, 12.313, 17.262], [-0.683, 1.767, 17.247], [-1.124, 11.534, 17.454], [0.214, 8.681, 17.354], [-3.358, 7.227, 17.381], [-2.448, 14.238, 17.398], [-2.003, 4.318, 17.352], [-4.356, 4.974, 18.639], [-2.158, 9.318, 18.607], [-5.701, 7.649, 18.656], [-3.512, 12.0, 18.655], [-6.976, 10.19, 18.613], [-4.857, 14.529, 18.592], [0.432, 4.008, 18.441], [2.577, 8.341, 18.592], [-0.934, 6.544, 18.557], [1.272, 10.907, 18.67], [-2.413, 14.163, 20.11], [-4.556, 9.798, 20.064], [-8.098, 8.004, 20.07], [-5.932, 12.35, 20.097], [-0.663, 1.835, 20.09], [1.46, 6.163, 20.056], [-1.975, 4.403, 20.077], [0.177, 8.733, 20.093], [-3.278, 7.147, 20.099], [-1.102, 11.504, 20.123], [-4.838, 14.541, 21.475], [-6.983, 10.164, 21.48], [2.581, 8.351, 21.476], [0.403, 3.996, 21.483], [1.281, 10.95, 21.503], [-0.909, 6.603, 21.484], [-4.378, 4.964, 21.502], [-2.187, 9.31, 21.504], [-5.671, 7.609, 21.49], [-3.503, 11.974, 21.495], [-2.418, 14.156, 22.889], [-4.572, 9.782, 22.861], [-8.093, 7.994, 22.871], [-5.913, 12.34, 22.893], [-0.691, 1.808, 22.891], [1.481, 6.183, 22.854], [-2.0, 4.42, 22.864], [0.195, 8.792, 22.894], [-3.277, 7.146, 22.871], [-1.081, 11.469, 22.885], [-4.836, 14.518, 24.337], [-6.994, 10.163, 24.349], [2.562, 8.356, 24.367], [0.396, 3.991, 24.334], [1.288, 10.954, 24.375], [-0.899, 6.624, 24.313], [-4.381, 4.949, 24.292], [-2.176, 9.312, 24.324], [-5.658, 7.614, 24.319], [-3.489, 11.96, 24.283]]}}, {"contact_face": "(001)", "contact_strains_percent": [4.2, -1.8], "area_angstrom2": 114.0, "formula": "Al33Ga24Nb30Pt79Sb48", "electron_barrier_eV": 0.52, "hole_barrier_eV": 0.33, "interface_energy_J_per_m2": 0.15, "k_mesh": [4, 2, 1], "largest_force_eV_per_angstrom": 0.074, "relaxation_settled": true, "thickest_mixed_layer_angstrom": 2.7, "contact_atoms": 109, "contact_atoms_over_3.6_angstrom_from_the_semiconductors": 63, "structure_from_the_learned_potential": {"lattice_angstrom": [[-8.716, 0.0, 0.0], [-4.358, -13.075, 0.0], [1.918, 3.816, 40.475]], "species": ["Nb", "Nb", "Nb", "Nb", "Nb", "Nb", "Nb", "Nb", "Nb", "Nb", "Pt", "Pt", "Pt", "Pt", "Pt", "Pt", "Pt", "Pt", "Pt", "Pt", "Pt", "Al", "Pt", "Pt", "Pt", "Pt", "Pt", "Pt", "Pt", "Pt", "Al", "Al", "Al", "Al", "Al", "Al", "Al", "Pt", "Sb", "Sb", "Sb", "Sb", "Sb", "Sb", "Ga", "Ga", "Ga", "Ga", "Ga", "Ga", "Sb", "Sb", "Sb", "Sb", "Sb", "Sb", "Al", "Al", "Al", "Al", "Al", "Al", "Sb", "Sb", "Sb", "Sb", "Sb", "Sb", "Ga", "Ga", "Ga", "Ga", "Ga", "Ga", "Sb", "Sb", "Sb", "Sb", "Sb", "Sb", "Al", "Al", "Al", "Al", "Al", "Al", "Sb", "Sb", "Sb", "Sb", "Sb", "Sb", "Ga", "Ga", "Ga", "Ga", "Ga", "Ga", "Sb", "Sb", "Sb", "Sb", "Sb", "Sb", "Al", "Al", "Al", "Al", "Al", "Al", "Sb", "Sb", "Sb", "Sb", "Sb", "Sb", "Ga", "Ga", "Ga", "Ga", "Sb", "Ga", "Pt", "Sb", "Sb", "Pt", "Pt", "Ga", "Pt", "Sb", "Pt", "Sb", "Al", "Al", "Sb", "Pt", "Pt", "Pt", "Pt", "Al", "Al", "Al", "Al", "Al", "Pt", "Pt", "Pt", "Pt", "Pt", "Pt", "Pt", "Pt", "Pt", "Pt", "Nb", "Nb", "Nb", "Nb", "Nb", "Nb", "Nb", "Nb", "Nb", "Nb", "Pt", "Pt", "Pt", "Pt", "Pt", "Pt", "Pt", "Pt", "Pt", "Pt", "Pt", "Pt", "Pt", "Pt", "Pt", "Pt", "Pt", "Pt", "Pt", "Pt", "Nb", "Nb", "Nb", "Nb", "Nb", "Nb", "Nb", "Nb", "Nb", "Nb", "Pt", "Pt", "Pt", "Pt", "Pt", "Pt", "Pt", "Pt", "Pt", "Pt", "Pt", "Pt", "Pt", "Pt", "Pt", "Pt", "Pt", "Pt", "Pt", "Pt"], "cartesian_positions_angstrom": [[-6.085, -9.395, -15.002], [-5.24, -12.004, -14.93], [-8.674, -1.546, -14.942], [-3.862, -2.85, -14.901], [-7.782, -4.168, -14.905], [-10.888, -8.101, -14.871], [-6.922, -6.791, -14.834], [-4.773, -0.237, -14.893], [-3.0, -5.484, -14.868], [-9.986, -10.701, -14.868], [-11.583, -12.642, -13.624], [-2.318, -0.903, -13.596], [-1.42, -3.516, -13.572], [-9.263, -6.157, -13.569], [-6.305, -2.186, -13.565], [-5.351, -4.748, -13.543], [-3.782, -10.054, -13.544], [-8.441, -8.8, -13.497], [-7.569, -11.378, -13.449], [-4.646, -7.426, -13.397], [-10.814, -8.072, -12.18], [-6.244, -9.482, -12.147], [-4.896, -0.231, -12.055], [-7.708, -4.313, -11.979], [-3.814, -2.743, -11.934], [-2.921, -5.374, -11.918], [-8.655, -1.553, -11.916], [-5.182, -11.858, -11.838], [-10.064, -10.699, -11.682], [-7.122, -7.136, -11.718], [-5.365, -5.586, -11.255], [-2.533, -0.517, -11.205], [-11.57, -12.6, -11.181], [-1.515, -3.412, -11.094], [-9.468, -6.237, -11.099], [-3.554, -9.74, -11.073], [-6.299, -2.414, -11.06], [-5.252, -8.377, -9.956], [-5.786, -11.013, -9.409], [-3.51, -6.289, -9.37], [-8.754, -10.872, -9.392], [-4.236, -2.094, -9.265], [-8.55, -2.204, -9.236], [-7.873, -6.719, -9.078], [-8.742, -8.799, -7.716], [-8.663, -4.479, -7.727], [-4.369, -8.599, -7.688], [-4.335, -4.306, -7.724], [-4.392, 0.1, -7.72], [-0.063, 0.069, -7.744], [-10.896, -8.716, -6.152], [-2.179, -4.358, -6.152], [-6.537, -8.716, -6.152], [-6.537, -4.358, -6.152], [-6.537, 0.0, -6.152], [-2.179, 0.0, -6.152], [-10.896, -10.896, -4.608], [-2.179, -6.537, -4.608], [-6.537, -10.896, -4.608], [-6.537, -6.537, -4.608], [-6.537, -2.179, -4.608], [-2.179, -2.179, -4.608], [-8.716, -10.896, -3.064], [-8.716, -6.537, -3.064], [-4.358, -10.896, -3.064], [-4.358, -6.537, -3.064], [-4.358, -2.179, -3.064], [-8.716, -2.179, -3.064], [-8.716, -8.716, -1.532], [-8.716, -4.358, -1.532], [-4.358, -8.716, -1.532], [-4.358, -4.358, -1.532], [-4.358, 0.0, -1.532], [0.0, 0.0, -1.532], [-10.896, -8.716, 0.0], [-2.179, -4.358, 0.0], [-6.537, -8.716, 0.0], [-6.537, -4.358, 0.0], [-6.537, 0.0, 0.0], [-2.179, 0.0, 0.0], [-10.896, -10.896, 1.544], [-2.179, -6.537, 1.544], [-6.537, -10.896, 1.544], [-6.537, -6.537, 1.544], [-6.537, -2.179, 1.544], [-2.179, -2.179, 1.544], [-8.716, -10.896, 3.088], [-8.716, -6.537, 3.088], [-4.358, -10.896, 3.088], [-4.358, -6.537, 3.088], [-4.358, -2.179, 3.088], [-8.716, -2.179, 3.088], [-8.716, -8.716, 4.62], [-8.716, -4.358, 4.62], [-4.358, -8.716, 4.62], [-4.358, -4.358, 4.62], [-4.358, 0.0, 4.62], [0.0, 0.0, 4.62], [-10.896, -8.716, 6.152], [-2.179, -4.358, 6.152], [-6.537, -8.716, 6.152], [-6.537, -4.358, 6.152], [-6.537, 0.0, 6.152], [-2.179, 0.0, 6.152], [-10.864, -10.866, 7.68], [-2.094, -6.545, 7.814], [-6.636, -10.94, 7.612], [-6.448, -6.514, 7.695], [-6.575, -2.212, 7.686], [-2.149, -2.136, 7.699], [-4.43, -11.007, 9.034], [-4.393, -2.14, 9.172], [-8.696, -10.872, 9.256], [-8.543, -6.705, 9.306], [-4.356, -6.718, 9.326], [-8.712, -2.084, 9.312], [-12.247, -12.965, 10.553], [-5.254, -8.959, 10.496], [-7.829, -8.815, 10.822], [-9.269, -13.046, 10.668], [-1.42, -4.217, 10.693], [-4.528, -3.485, 11.46], [-8.308, -5.757, 11.851], [-11.32, -9.412, 11.821], [-5.546, -5.887, 11.922], [-10.801, -11.97, 12.443], [-5.904, -1.653, 12.523], [-7.488, -3.48, 12.569], [-9.118, -8.322, 12.853], [-3.203, -0.796, 12.882], [-2.521, -3.496, 12.99], [-4.609, -12.888, 13.061], [-10.549, -6.114, 13.255], [-8.724, -10.696, 13.394], [-5.728, -9.145, 13.516], [-4.145, -5.536, 14.185], [-3.189, -8.206, 14.172], [-6.595, -11.627, 14.28], [-8.896, -4.425, 14.344], [-4.951, -3.127, 14.38], [-7.823, -6.784, 14.343], [-0.899, -2.05, 14.489], [-11.275, -10.605, 14.537], [-5.965, -0.254, 14.561], [-7.261, -2.28, 15.666], [-3.605, -0.992, 15.635], [-12.65, -12.78, 15.704], [-5.758, -7.534, 15.664], [-9.512, -8.812, 15.693], [-6.49, -4.889, 15.73], [-2.634, -3.598, 15.749], [-8.952, -11.495, 15.769], [-10.453, -6.253, 15.784], [-4.727, -10.134, 15.811], [-8.926, -4.248, 17.124], [-4.146, -5.583, 17.108], [-3.247, -8.195, 17.132], [-6.376, -12.081, 17.13], [-7.227, -9.498, 17.123], [-8.067, -6.866, 17.226], [-4.994, -2.961, 17.254], [-1.12, -1.636, 17.278], [-5.931, -0.37, 17.31], [-11.136, -10.82, 17.316], [-6.541, -4.919, 18.521], [-2.618, -3.618, 18.536], [-7.44, -2.318, 18.538], [-5.648, -7.532, 18.479], [-10.471, -6.222, 18.547], [-8.712, -11.452, 18.553], [-4.837, -10.152, 18.548], [-9.596, -8.836, 18.517], [-3.491, -0.989, 18.515], [-12.696, -12.77, 18.538], [-4.157, -5.572, 19.953], [-8.943, -4.272, 19.975], [-5.019, -2.952, 19.996], [-3.28, -8.195, 19.948], [-8.06, -6.876, 19.974], [-6.338, -12.115, 19.97], [-11.13, -10.81, 20.004], [-7.205, -9.482, 19.936], [-1.112, -1.664, 20.008], [-5.901, -0.344, 20.008], [-10.472, -6.231, 21.351], [-6.549, -4.916, 21.371], [-2.627, -3.623, 21.387], [-9.6, -8.836, 21.358], [-5.675, -7.536, 21.344], [-12.66, -12.771, 21.384], [-8.719, -11.452, 21.372], [-4.816, -10.151, 21.36], [-7.42, -2.313, 21.386], [-3.498, -1.0, 21.388], [-4.156, -5.581, 22.738], [-8.952, -4.271, 22.758], [-5.016, -2.969, 22.788], [-3.292, -8.187, 22.741], [-8.069, -6.877, 22.756], [-6.332, -12.117, 22.751], [-11.125, -10.805, 22.758], [-7.203, -9.494, 22.731], [-1.102, -1.66, 22.776], [-5.888, -0.348, 22.772], [-10.462, -6.228, 24.166], [-6.568, -4.923, 24.194], [-2.615, -3.614, 24.23], [-9.599, -8.836, 24.13], [-5.708, -7.543, 24.192], [-12.647, -12.776, 24.163], [-8.71, -11.456, 24.161], [-4.815, -10.152, 24.141], [-7.417, -2.315, 24.172], [-3.487, -1.01, 24.186]]}, "structure_relaxed_in_r2scan": {"lattice_angstrom": [[-8.716, 0.0, 0.0], [-4.358, -13.075, 0.0], [1.917, 3.824, 40.424]], "species": ["Nb", "Nb", "Nb", "Nb", "Nb", "Nb", "Nb", "Nb", "Nb", "Nb", "Pt", "Pt", "Pt", "Pt", "Pt", "Pt", "Pt", "Pt", "Pt", "Pt", "Pt", "Al", "Pt", "Pt", "Pt", "Pt", "Pt", "Pt", "Pt", "Pt", "Al", "Al", "Al", "Al", "Al", "Al", "Al", "Pt", "Sb", "Sb", "Sb", "Sb", "Sb", "Sb", "Ga", "Ga", "Ga", "Ga", "Ga", "Ga", "Sb", "Sb", "Sb", "Sb", "Sb", "Sb", "Al", "Al", "Al", "Al", "Al", "Al", "Sb", "Sb", "Sb", "Sb", "Sb", "Sb", "Ga", "Ga", "Ga", "Ga", "Ga", "Ga", "Sb", "Sb", "Sb", "Sb", "Sb", "Sb", "Al", "Al", "Al", "Al", "Al", "Al", "Sb", "Sb", "Sb", "Sb", "Sb", "Sb", "Ga", "Ga", "Ga", "Ga", "Ga", "Ga", "Sb", "Sb", "Sb", "Sb", "Sb", "Sb", "Al", "Al", "Al", "Al", "Al", "Al", "Sb", "Sb", "Sb", "Sb", "Sb", "Sb", "Ga", "Ga", "Ga", "Ga", "Sb", "Ga", "Pt", "Sb", "Sb", "Pt", "Pt", "Ga", "Pt", "Sb", "Pt", "Sb", "Al", "Al", "Sb", "Pt", "Pt", "Pt", "Pt", "Al", "Al", "Al", "Al", "Al", "Pt", "Pt", "Pt", "Pt", "Pt", "Pt", "Pt", "Pt", "Pt", "Pt", "Nb", "Nb", "Nb", "Nb", "Nb", "Nb", "Nb", "Nb", "Nb", "Nb", "Pt", "Pt", "Pt", "Pt", "Pt", "Pt", "Pt", "Pt", "Pt", "Pt", "Pt", "Pt", "Pt", "Pt", "Pt", "Pt", "Pt", "Pt", "Pt", "Pt", "Nb", "Nb", "Nb", "Nb", "Nb", "Nb", "Nb", "Nb", "Nb", "Nb", "Pt", "Pt", "Pt", "Pt", "Pt", "Pt", "Pt", "Pt", "Pt", "Pt", "Pt", "Pt", "Pt", "Pt", "Pt", "Pt", "Pt", "Pt", "Pt", "Pt"], "cartesian_positions_angstrom": [[-6.083, -9.426, -14.987], [-5.215, -12.023, -14.896], [-8.685, -1.552, -14.901], [-3.872, -2.865, -14.867], [-7.805, -4.161, -14.845], [-10.894, -8.089, -14.826], [-6.919, -6.792, -14.82], [-4.774, -0.254, -14.839], [-3.017, -5.475, -14.862], [-9.978, -10.708, -14.85], [-11.566, -12.648, -13.579], [-2.342, -0.902, -13.563], [-1.451, -3.52, -13.565], [-9.276, -6.168, -13.549], [-6.311, -2.207, -13.544], [-5.381, -4.778, -13.517], [-3.771, -10.065, -13.521], [-8.413, -8.792, -13.482], [-7.543, -11.365, -13.441], [-4.675, -7.453, -13.376], [-10.797, -8.108, -12.148], [-6.232, -9.471, -12.137], [-4.87, -0.248, -12.01], [-7.738, -4.3, -11.956], [-3.849, -2.78, -11.986], [-2.925, -5.425, -11.97], [-8.685, -1.595, -11.94], [-5.185, -11.877, -11.828], [-10.051, -10.731, -11.776], [-7.143, -7.086, -11.716], [-5.315, -5.629, -11.226], [-2.476, -0.583, -11.155], [-11.573, -12.62, -11.138], [-1.538, -3.436, -11.096], [-9.479, -6.228, -11.076], [-3.548, -9.828, -11.067], [-6.269, -2.358, -11.05], [-5.21, -8.381, -10.014], [-5.817, -11.0, -9.403], [-3.493, -6.302, -9.319], [-8.786, -10.845, -9.415], [-4.146, -2.063, -9.266], [-8.498, -2.209, -9.234], [-7.861, -6.699, -9.055], [-8.737, -8.796, -7.709], [-8.669, -4.47, -7.724], [-4.373, -8.593, -7.706], [-4.339, -4.31, -7.726], [-4.39, 0.136, -7.722], [-0.056, 0.084, -7.75], [-10.896, -8.716, -6.152], [-2.179, -4.358, -6.152], [-6.537, -8.716, -6.152], [-6.537, -4.358, -6.152], [-6.537, 0.0, -6.152], [-2.179, 0.0, -6.152], [-10.896, -10.896, -4.608], [-2.179, -6.537, -4.608], [-6.537, -10.896, -4.608], [-6.537, -6.537, -4.608], [-6.537, -2.179, -4.608], [-2.179, -2.179, -4.608], [-8.716, -10.896, -3.064], [-8.716, -6.537, -3.064], [-4.358, -10.896, -3.064], [-4.358, -6.537, -3.064], [-4.358, -2.179, -3.064], [-8.716, -2.179, -3.064], [-8.716, -8.716, -1.532], [-8.716, -4.358, -1.532], [-4.358, -8.716, -1.532], [-4.358, -4.358, -1.532], [-4.358, 0.0, -1.532], [0.0, 0.0, -1.532], [-10.896, -8.716, 0.0], [-2.179, -4.358, 0.0], [-6.537, -8.716, 0.0], [-6.537, -4.358, 0.0], [-6.537, 0.0, 0.0], [-2.179, 0.0, 0.0], [-10.896, -10.896, 1.544], [-2.179, -6.537, 1.544], [-6.537, -10.896, 1.544], [-6.537, -6.537, 1.544], [-6.537, -2.179, 1.544], [-2.179, -2.179, 1.544], [-8.716, -10.896, 3.088], [-8.716, -6.537, 3.088], [-4.358, -10.896, 3.088], [-4.358, -6.537, 3.088], [-4.358, -2.179, 3.088], [-8.716, -2.179, 3.088], [-8.716, -8.716, 4.62], [-8.716, -4.358, 4.62], [-4.358, -8.716, 4.62], [-4.358, -4.358, 4.62], [-4.358, 0.0, 4.62], [0.0, 0.0, 4.62], [-10.896, -8.716, 6.152], [-2.179, -4.358, 6.152], [-6.537, -8.716, 6.152], [-6.537, -4.358, 6.152], [-6.537, 0.0, 6.152], [-2.179, 0.0, 6.152], [-10.87, -10.864, 7.694], [-2.097, -6.544, 7.798], [-6.618, -10.94, 7.637], [-6.442, -6.507, 7.706], [-6.575, -2.217, 7.69], [-2.147, -2.137, 7.698], [-4.416, -11.011, 9.093], [-4.385, -2.148, 9.186], [-8.699, -10.856, 9.265], [-8.56, -6.656, 9.294], [-4.346, -6.743, 9.34], [-8.716, -2.079, 9.306], [-12.153, -12.991, 10.545], [-5.323, -8.952, 10.498], [-7.873, -8.772, 10.807], [-9.37, -13.052, 10.606], [-1.38, -4.201, 10.737], [-4.564, -3.487, 11.472], [-8.294, -5.771, 11.882], [-11.284, -9.409, 11.846], [-5.529, -5.88, 11.954], [-10.768, -11.947, 12.493], [-5.952, -1.643, 12.523], [-7.503, -3.492, 12.556], [-9.079, -8.302, 12.894], [-3.231, -0.797, 12.882], [-2.554, -3.49, 13.02], [-4.598, -12.871, 13.045], [-10.529, -6.12, 13.285], [-8.738, -10.645, 13.464], [-5.754, -9.133, 13.52], [-4.12, -5.558, 14.244], [-3.197, -8.218, 14.176], [-6.598, -11.621, 14.275], [-8.922, -4.386, 14.362], [-4.962, -3.133, 14.386], [-7.845, -6.756, 14.387], [-0.929, -1.99, 14.524], [-11.27, -10.632, 14.582], [-5.934, -0.292, 14.581], [-7.278, -2.283, 15.716], [-3.547, -0.992, 15.63], [-12.644, -12.779, 15.688], [-5.766, -7.555, 15.7], [-9.525, -8.829, 15.696], [-6.483, -4.886, 15.731], [-2.618, -3.61, 15.769], [-8.936, -11.508, 15.79], [-10.451, -6.257, 15.792], [-4.733, -10.124, 15.816], [-8.918, -4.278, 17.14], [-4.155, -5.592, 17.127], [-3.243, -8.2, 17.149], [-6.364, -12.079, 17.109], [-7.239, -9.502, 17.15], [-8.06, -6.872, 17.262], [-4.99, -2.967, 17.262], [-1.12, -1.667, 17.303], [-5.936, -0.372, 17.332], [-11.123, -10.821, 17.353], [-6.533, -4.921, 18.534], [-2.623, -3.624, 18.533], [-7.441, -2.321, 18.544], [-5.647, -7.54, 18.5], [-10.47, -6.238, 18.549], [-8.704, -11.46, 18.556], [-4.837, -10.168, 18.548], [-9.596, -8.846, 18.523], [-3.491, -0.994, 18.49], [-12.696, -12.784, 18.52], [-4.151, -5.581, 19.955], [-8.946, -4.282, 19.972], [-5.019, -2.957, 19.982], [-3.28, -8.199, 19.946], [-8.058, -6.88, 19.967], [-6.34, -12.124, 19.954], [-11.134, -10.819, 19.997], [-7.2, -9.488, 19.93], [-1.116, -1.672, 19.994], [-5.899, -0.349, 19.997], [-10.47, -6.239, 21.345], [-6.553, -4.921, 21.369], [-2.632, -3.626, 21.392], [-9.599, -8.844, 21.362], [-5.67, -7.54, 21.351], [-12.663, -12.777, 21.378], [-8.715, -11.457, 21.373], [-4.821, -10.163, 21.358], [-7.423, -2.317, 21.382], [-3.502, -1.0, 21.377], [-4.156, -5.587, 22.74], [-8.954, -4.275, 22.756], [-5.018, -2.968, 22.774], [-3.287, -8.196, 22.733], [-8.07, -6.885, 22.742], [-6.335, -12.123, 22.738], [-11.126, -10.807, 22.75], [-7.203, -9.497, 22.723], [-1.107, -1.666, 22.761], [-5.89, -0.351, 22.768], [-10.463, -6.234, 24.149], [-6.565, -4.929, 24.171], [-2.618, -3.622, 24.212], [-9.59, -8.838, 24.119], [-5.706, -7.543, 24.171], [-12.657, -12.773, 24.13], [-8.715, -11.458, 24.141], [-4.821, -10.147, 24.126], [-7.421, -2.31, 24.146], [-3.5, -1.013, 24.161]]}}, {"contact_face": "(103)", "contact_strains_percent": [3.5, 2.9], "area_angstrom2": 76.0, "formula": "Al22Ga16Nb16Pt41Sb32", "electron_barrier_eV": 0.6, "hole_barrier_eV": 0.25, "interface_energy_J_per_m2": 0.21, "rough_electron_barriers_at_the_semiconductors_upper_and_lower_faces_from_the_field_in_its_middle_eV": [0.78, 0.42], "k_mesh": [4, 4, 1], "largest_force_eV_per_angstrom": 0.115, "relaxation_settled": true, "thickest_mixed_layer_angstrom": 1.9, "contact_atoms": 57, "contact_atoms_over_3.6_angstrom_from_the_semiconductors": 26, "structure_from_the_learned_potential": {"lattice_angstrom": [[8.716, 0.0, 0.0], [0.0, 8.716, 0.0], [2.432, 1.431, 37.548]], "species": ["Nb", "Pt", "Nb", "Nb", "Pt", "Pt", "Pt", "Pt", "Pt", "Al", "Al", "Al", "Pt", "Al", "Pt", "Pt", "Al", "Pt", "Pt", "Sb", "Sb", "Sb", "Sb", "Ga", "Ga", "Ga", "Ga", "Sb", "Sb", "Sb", "Sb", "Al", "Al", "Al", "Al", "Sb", "Sb", "Sb", "Sb", "Ga", "Ga", "Ga", "Ga", "Sb", "Sb", "Sb", "Sb", "Al", "Al", "Al", "Al", "Sb", "Sb", "Sb", "Sb", "Ga", "Ga", "Ga", "Ga", "Sb", "Sb", "Sb", "Sb", "Al", "Al", "Al", "Al", "Sb", "Sb", "Sb", "Sb", "Ga", "Ga", "Ga", "Ga", "Sb", "Sb", "Sb", "Sb", "Al", "Pt", "Pt", "Al", "Pt", "Pt", "Pt", "Pt", "Al", "Al", "Al", "Nb", "Pt", "Pt", "Pt", "Pt", "Pt", "Pt", "Nb", "Nb", "Nb", "Pt", "Pt", "Pt", "Nb", "Nb", "Nb", "Pt", "Pt", "Pt", "Pt", "Pt", "Pt", "Nb", "Nb", "Nb", "Pt", "Pt", "Pt", "Pt", "Pt", "Pt", "Nb", "Nb", "Nb", "Pt", "Pt", "Pt"], "cartesian_positions_angstrom": [[2.684, 3.351, -13.514], [2.562, 6.269, -13.496], [5.463, 0.541, -13.425], [8.327, 6.401, -13.39], [5.476, 3.323, -13.408], [2.574, 0.41, -13.432], [8.375, 0.606, -13.381], [5.518, 6.398, -13.391], [8.633, 3.52, -13.01], [3.855, 7.632, -11.768], [6.772, 4.578, -11.733], [1.29, 1.704, -11.627], [3.843, 1.881, -11.553], [1.447, 5.006, -11.567], [3.909, 4.779, -11.487], [1.144, 7.534, -11.405], [7.563, 8.596, -11.227], [6.638, 2.121, -11.049], [6.213, 6.687, -10.73], [8.477, 6.561, -9.326], [8.666, 2.129, -9.301], [4.719, 2.202, -9.201], [4.09, 6.526, -9.189], [-0.011, -0.009, -7.692], [0.003, 4.319, -7.745], [4.366, 0.017, -7.694], [4.366, 4.36, -7.673], [6.537, 8.716, -6.152], [6.537, 4.358, -6.152], [2.179, 0.0, -6.152], [2.179, 4.358, -6.152], [6.537, 6.537, -4.608], [6.537, 2.179, -4.608], [2.179, 6.537, -4.608], [2.179, 2.179, -4.608], [8.716, 6.537, -3.064], [0.0, 2.179, -3.064], [4.358, 6.537, -3.064], [4.358, 2.179, -3.064], [0.0, 0.0, -1.532], [0.0, 4.358, -1.532], [4.358, 0.0, -1.532], [4.358, 4.358, -1.532], [6.537, 8.716, 0.0], [6.537, 4.358, 0.0], [2.179, 0.0, 0.0], [2.179, 4.358, 0.0], [6.537, 6.537, 1.544], [6.537, 2.179, 1.544], [2.179, 6.537, 1.544], [2.179, 2.179, 1.544], [8.716, 6.537, 3.088], [0.0, 2.179, 3.088], [4.358, 6.537, 3.088], [4.358, 2.179, 3.088], [0.0, 0.0, 4.62], [0.0, 4.358, 4.62], [4.358, 0.0, 4.62], [4.358, 4.358, 4.62], [6.537, 8.716, 6.152], [6.537, 4.358, 6.152], [2.179, 0.0, 6.152], [2.179, 4.358, 6.152], [6.515, 6.486, 7.658], [6.542, 2.244, 7.747], [2.19, 6.546, 7.64], [2.206, 2.17, 7.77], [0.012, 6.378, 9.106], [4.328, 6.519, 9.192], [0.013, 2.274, 9.314], [4.391, 2.297, 9.397], [7.774, 8.632, 10.054], [5.32, 8.672, 10.461], [0.165, 4.445, 11.035], [3.949, 4.544, 11.068], [2.472, 7.118, 12.179], [6.431, 4.726, 12.239], [2.182, 1.924, 12.451], [7.999, 7.996, 12.655], [4.999, 1.849, 12.714], [1.959, 4.547, 12.812], [5.013, 8.112, 12.917], [0.285, 3.239, 14.331], [6.368, 3.222, 14.356], [6.759, 6.266, 14.377], [0.852, 0.699, 14.456], [3.584, 6.322, 14.511], [3.746, 3.701, 14.613], [3.428, 0.309, 14.63], [0.804, 6.398, 14.641], [6.618, 0.516, 14.751], [1.953, 4.715, 16.183], [4.801, 1.851, 16.244], [8.014, 7.738, 16.423], [7.962, 2.073, 16.412], [5.097, 4.877, 16.395], [2.133, 7.772, 16.449], [5.1, 7.657, 16.464], [7.862, 4.892, 16.508], [2.061, 1.97, 16.556], [0.67, 3.423, 18.333], [3.561, 0.482, 18.323], [6.493, 6.287, 18.37], [3.574, 6.303, 18.31], [6.455, 3.391, 18.384], [0.659, 0.473, 18.387], [6.48, 0.537, 18.303], [0.714, 6.263, 18.358], [3.596, 3.457, 18.312], [7.946, 1.94, 20.261], [2.114, 7.723, 20.288], [4.994, 4.86, 20.296], [2.12, 4.848, 20.32], [5.012, 1.942, 20.264], [7.958, 7.748, 20.288], [5.013, 7.759, 20.28], [7.956, 4.849, 20.301], [2.145, 1.97, 20.274], [6.502, 0.477, 22.164], [0.674, 6.261, 22.286], [3.538, 3.411, 22.227], [0.674, 3.401, 22.229], [3.552, 0.489, 22.213], [6.504, 6.316, 22.17], [3.508, 6.294, 22.291], [6.494, 3.364, 22.204], [0.705, 0.531, 22.255]]}, "structure_relaxed_in_r2scan": {"lattice_angstrom": [[8.716, 0.0, 0.0], [0.0, 8.716, 0.0], [2.452, 1.46, 37.498]], "species": ["Nb", "Pt", "Nb", "Nb", "Pt", "Pt", "Pt", "Pt", "Pt", "Al", "Al", "Al", "Pt", "Al", "Pt", "Pt", "Al", "Pt", "Pt", "Sb", "Sb", "Sb", "Sb", "Ga", "Ga", "Ga", "Ga", "Sb", "Sb", "Sb", "Sb", "Al", "Al", "Al", "Al", "Sb", "Sb", "Sb", "Sb", "Ga", "Ga", "Ga", "Ga", "Sb", "Sb", "Sb", "Sb", "Al", "Al", "Al", "Al", "Sb", "Sb", "Sb", "Sb", "Ga", "Ga", "Ga", "Ga", "Sb", "Sb", "Sb", "Sb", "Al", "Al", "Al", "Al", "Sb", "Sb", "Sb", "Sb", "Ga", "Ga", "Ga", "Ga", "Sb", "Sb", "Sb", "Sb", "Al", "Pt", "Pt", "Al", "Pt", "Pt", "Pt", "Pt", "Al", "Al", "Al", "Nb", "Pt", "Pt", "Pt", "Pt", "Pt", "Pt", "Nb", "Nb", "Nb", "Pt", "Pt", "Pt", "Nb", "Nb", "Nb", "Pt", "Pt", "Pt", "Pt", "Pt", "Pt", "Nb", "Nb", "Nb", "Pt", "Pt", "Pt", "Pt", "Pt", "Pt", "Nb", "Nb", "Nb", "Pt", "Pt", "Pt"], "cartesian_positions_angstrom": [[2.689, 3.38, -13.491], [2.584, 6.276, -13.466], [5.454, 0.539, -13.414], [8.355, 6.385, -13.372], [5.488, 3.324, -13.417], [2.573, 0.393, -13.428], [8.399, 0.6, -13.372], [5.524, 6.399, -13.39], [8.659, 3.509, -13.026], [3.86, 7.628, -11.74], [6.807, 4.54, -11.695], [1.305, 1.69, -11.612], [3.866, 1.916, -11.573], [1.484, 5.032, -11.535], [3.961, 4.774, -11.468], [1.128, 7.582, -11.4], [7.466, 8.543, -11.29], [6.597, 2.102, -11.026], [6.179, 6.622, -10.698], [8.462, 6.573, -9.335], [8.652, 2.129, -9.319], [4.707, 2.229, -9.198], [4.004, 6.536, -9.184], [-0.01, 0.016, -7.689], [0.003, 4.314, -7.752], [4.366, 0.022, -7.692], [4.37, 4.392, -7.665], [6.537, 8.716, -6.152], [6.537, 4.358, -6.152], [2.179, 0.0, -6.152], [2.179, 4.358, -6.152], [6.537, 6.537, -4.608], [6.537, 2.179, -4.608], [2.179, 6.537, -4.608], [2.179, 2.179, -4.608], [8.716, 6.537, -3.064], [0.0, 2.179, -3.064], [4.358, 6.537, -3.064], [4.358, 2.179, -3.064], [0.0, 0.0, -1.532], [0.0, 4.358, -1.532], [4.358, 0.0, -1.532], [4.358, 4.358, -1.532], [6.537, 8.716, 0.0], [6.537, 4.358, 0.0], [2.179, 0.0, 0.0], [2.179, 4.358, 0.0], [6.537, 6.537, 1.544], [6.537, 2.179, 1.544], [2.179, 6.537, 1.544], [2.179, 2.179, 1.544], [8.716, 6.537, 3.088], [0.0, 2.179, 3.088], [4.358, 6.537, 3.088], [4.358, 2.179, 3.088], [0.0, 0.0, 4.62], [0.0, 4.358, 4.62], [4.358, 0.0, 4.62], [4.358, 4.358, 4.62], [6.537, 8.716, 6.152], [6.537, 4.358, 6.152], [2.179, 0.0, 6.152], [2.179, 4.358, 6.152], [6.517, 6.481, 7.676], [6.551, 2.245, 7.754], [2.184, 6.548, 7.664], [2.194, 2.167, 7.755], [0.008, 6.365, 9.148], [4.33, 6.535, 9.235], [0.025, 2.262, 9.332], [4.369, 2.302, 9.363], [7.761, 8.626, 10.109], [5.287, 8.719, 10.491], [0.169, 4.403, 11.063], [3.97, 4.521, 11.052], [2.296, 7.09, 12.236], [6.441, 4.663, 12.235], [2.195, 1.877, 12.404], [8.084, 7.932, 12.702], [4.974, 1.889, 12.8], [1.999, 4.509, 12.811], [4.962, 8.141, 12.953], [0.318, 3.267, 14.349], [6.402, 3.239, 14.41], [6.759, 6.254, 14.381], [0.878, 0.758, 14.449], [3.52, 6.324, 14.528], [3.751, 3.71, 14.643], [3.39, 0.3, 14.651], [0.796, 6.385, 14.704], [6.604, 0.492, 14.73], [1.936, 4.701, 16.235], [4.809, 1.851, 16.257], [8.002, 7.744, 16.428], [7.966, 2.031, 16.416], [5.098, 4.907, 16.404], [2.124, 7.774, 16.473], [5.108, 7.661, 16.462], [7.853, 4.866, 16.509], [2.068, 1.954, 16.575], [0.672, 3.415, 18.334], [3.576, 0.491, 18.332], [6.499, 6.292, 18.362], [3.576, 6.317, 18.325], [6.466, 3.386, 18.387], [0.662, 0.461, 18.379], [6.469, 0.542, 18.31], [0.708, 6.251, 18.35], [3.594, 3.462, 18.29], [7.96, 1.947, 20.254], [2.114, 7.74, 20.256], [5.02, 4.867, 20.266], [2.128, 4.849, 20.326], [5.001, 1.952, 20.259], [7.96, 7.753, 20.284], [5.022, 7.757, 20.256], [7.965, 4.842, 20.304], [2.144, 1.978, 20.272], [6.512, 0.495, 22.138], [0.708, 6.291, 22.266], [3.564, 3.451, 22.206], [0.696, 3.41, 22.213], [3.572, 0.485, 22.195], [6.524, 6.346, 22.14], [3.545, 6.329, 22.227], [6.498, 3.398, 22.178], [0.739, 0.539, 22.229]]}}, {"contact_face": "(010)", "contact_strains_percent": [3.5, 2.3], "area_angstrom2": 76.0, "formula": "Al21Ga17Nb17Pt41Sb33", "electron_barrier_eV": 0.54, "hole_barrier_eV": 0.31, "interface_energy_J_per_m2": 0.47, "rough_electron_barriers_at_the_semiconductors_upper_and_lower_faces_from_the_field_in_its_middle_eV": [0.76, 0.31], "depth_of_the_deepest_atom_whose_bonding_differs_from_the_bulks_angstrom": 4.6, "k_mesh": [4, 4, 1], "largest_force_eV_per_angstrom": 0.035, "relaxation_settled": true, "thickest_mixed_layer_angstrom": 1.9, "contact_atoms": 58, "contact_atoms_over_3.6_angstrom_from_the_semiconductors": 23, "structure_from_the_learned_potential": {"lattice_angstrom": [[8.716, 0.0, 0.0], [0.0, 8.716, 0.0], [-0.293, -2.995, 38.292]], "species": ["Nb", "Nb", "Pt", "Nb", "Pt", "Pt", "Pt", "Pt", "Pt", "Al", "Al", "Pt", "Al", "Nb", "Pt", "Al", "Pt", "Pt", "Pt", "Al", "Ga", "Sb", "Sb", "Sb", "Sb", "Ga", "Ga", "Ga", "Ga", "Sb", "Sb", "Sb", "Sb", "Al", "Al", "Al", "Al", "Sb", "Sb", "Sb", "Sb", "Ga", "Ga", "Ga", "Ga", "Sb", "Sb", "Sb", "Sb", "Al", "Al", "Al", "Al", "Sb", "Sb", "Sb", "Sb", "Ga", "Ga", "Ga", "Ga", "Sb", "Sb", "Sb", "Sb", "Al", "Al", "Al", "Al", "Sb", "Sb", "Sb", "Sb", "Ga", "Ga", "Ga", "Ga", "Sb", "Sb", "Sb", "Sb", "Sb", "Pt", "Pt", "Pt", "Nb", "Pt", "Al", "Al", "Pt", "Pt", "Al", "Al", "Pt", "Pt", "Pt", "Pt", "Pt", "Pt", "Nb", "Nb", "Nb", "Nb", "Nb", "Nb", "Pt", "Pt", "Pt", "Pt", "Pt", "Pt", "Nb", "Nb", "Nb", "Pt", "Pt", "Pt", "Pt", "Pt", "Pt", "Nb", "Nb", "Nb", "Pt", "Pt", "Pt", "Pt", "Pt", "Pt"], "cartesian_positions_angstrom": [[2.768, 4.978, -13.943], [8.364, 4.946, -13.896], [2.721, 2.047, -13.913], [5.511, 4.93, -13.838], [5.503, 7.904, -13.81], [8.489, 2.105, -13.814], [5.524, 2.097, -13.832], [2.687, 7.846, -13.784], [8.499, 7.766, -13.56], [7.033, 0.71, -12.425], [1.295, 0.658, -12.434], [1.308, 3.856, -12.066], [6.746, 6.748, -12.001], [4.13, 0.696, -11.934], [4.031, 3.538, -11.936], [1.342, 6.401, -11.875], [4.104, 6.516, -11.768], [6.459, 2.508, -10.919], [7.863, 4.992, -10.909], [5.484, 4.875, -10.476], [2.178, 2.011, -10.48], [8.553, 2.323, -9.318], [4.5, 1.996, -9.22], [3.569, 6.579, -9.212], [0.444, 6.611, -9.193], [-0.021, 0.113, -7.743], [0.015, 4.42, -7.688], [4.363, -0.15, -7.63], [4.352, 4.348, -7.754], [6.537, 8.716, -6.152], [6.537, 4.358, -6.152], [2.179, 0.0, -6.152], [2.179, 4.358, -6.152], [6.537, 6.537, -4.608], [6.537, 2.179, -4.608], [2.179, 6.537, -4.608], [2.179, 2.179, -4.608], [8.716, 6.537, -3.064], [0.0, 2.179, -3.064], [4.358, 6.537, -3.064], [4.358, 2.179, -3.064], [0.0, 0.0, -1.532], [0.0, 4.358, -1.532], [4.358, 0.0, -1.532], [4.358, 4.358, -1.532], [6.537, 8.716, 0.0], [6.537, 4.358, 0.0], [2.179, 0.0, 0.0], [2.179, 4.358, 0.0], [6.537, 6.537, 1.544], [6.537, 2.179, 1.544], [2.179, 6.537, 1.544], [2.179, 2.179, 1.544], [8.716, 6.537, 3.088], [0.0, 2.179, 3.088], [4.358, 6.537, 3.088], [4.358, 2.179, 3.088], [0.0, 0.0, 4.62], [0.0, 4.358, 4.62], [4.358, 0.0, 4.62], [4.358, 4.358, 4.62], [6.537, 8.716, 6.152], [6.537, 4.358, 6.152], [2.179, 0.0, 6.152], [2.179, 4.358, 6.152], [6.526, 6.489, 7.666], [6.487, 2.234, 7.754], [2.204, 6.581, 7.647], [2.207, 2.127, 7.748], [0.019, 6.537, 9.136], [4.353, 6.595, 9.205], [-0.002, 2.24, 9.266], [4.34, 2.112, 9.409], [7.673, -0.002, 10.233], [3.566, 4.433, 10.542], [0.952, 4.439, 10.546], [5.194, 8.603, 10.851], [2.582, 7.754, 12.499], [7.942, 8.036, 12.795], [2.136, 2.238, 12.877], [5.041, 4.756, 12.896], [8.418, 4.756, 12.934], [5.171, 7.905, 13.348], [2.376, 5.258, 13.359], [1.004, 0.4, 14.582], [6.793, 6.176, 14.752], [3.831, 3.111, 14.783], [6.742, 0.698, 14.79], [3.694, 0.577, 14.806], [6.697, 3.246, 14.853], [0.84, 3.292, 14.876], [3.82, 6.284, 15.166], [0.992, 6.415, 15.167], [5.292, 7.919, 16.432], [8.126, 7.858, 16.582], [5.287, 4.93, 16.688], [2.418, 7.858, 16.693], [8.176, 4.942, 16.709], [2.364, 4.898, 16.74], [8.228, 1.992, 16.808], [2.308, 1.988, 16.843], [5.261, 2.071, 16.868], [6.724, 6.407, 18.615], [3.829, 6.375, 18.622], [0.895, 6.356, 18.64], [6.74, 3.439, 18.669], [3.813, 3.424, 18.694], [0.908, 3.406, 18.694], [6.717, 0.535, 18.639], [3.837, 0.55, 18.677], [0.899, 0.524, 18.686], [5.3, 2.004, 20.583], [2.354, 1.993, 20.606], [8.162, 1.998, 20.593], [5.285, 7.759, 20.588], [2.356, 7.746, 20.605], [8.171, 7.755, 20.604], [5.289, 4.968, 20.566], [2.349, 4.949, 20.594], [8.169, 4.955, 20.592], [3.828, 6.343, 22.481], [0.888, 6.332, 22.54], [6.726, 6.348, 22.548], [3.848, 3.435, 22.48], [0.865, 3.426, 22.572], [6.72, 3.449, 22.546], [3.834, 0.584, 22.459], [0.9, 0.593, 22.518], [6.726, 0.57, 22.524]]}, "structure_relaxed_in_r2scan": {"lattice_angstrom": [[8.716, 0.0, 0.0], [0.0, 8.716, 0.0], [-0.315, -2.964, 38.284]], "species": ["Nb", "Nb", "Pt", "Nb", "Pt", "Pt", "Pt", "Pt", "Pt", "Al", "Al", "Pt", "Al", "Nb", "Pt", "Al", "Pt", "Pt", "Pt", "Al", "Ga", "Sb", "Sb", "Sb", "Sb", "Ga", "Ga", "Ga", "Ga", "Sb", "Sb", "Sb", "Sb", "Al", "Al", "Al", "Al", "Sb", "Sb", "Sb", "Sb", "Ga", "Ga", "Ga", "Ga", "Sb", "Sb", "Sb", "Sb", "Al", "Al", "Al", "Al", "Sb", "Sb", "Sb", "Sb", "Ga", "Ga", "Ga", "Ga", "Sb", "Sb", "Sb", "Sb", "Al", "Al", "Al", "Al", "Sb", "Sb", "Sb", "Sb", "Ga", "Ga", "Ga", "Ga", "Sb", "Sb", "Sb", "Sb", "Sb", "Pt", "Pt", "Pt", "Nb", "Pt", "Al", "Al", "Pt", "Pt", "Al", "Al", "Pt", "Pt", "Pt", "Pt", "Pt", "Pt", "Nb", "Nb", "Nb", "Nb", "Nb", "Nb", "Pt", "Pt", "Pt", "Pt", "Pt", "Pt", "Nb", "Nb", "Nb", "Pt", "Pt", "Pt", "Pt", "Pt", "Pt", "Nb", "Nb", "Nb", "Pt", "Pt", "Pt", "Pt", "Pt", "Pt"], "cartesian_positions_angstrom": [[2.785, 4.927, -13.972], [8.395, 4.924, -13.954], [2.754, 1.987, -13.934], [5.55, 4.879, -13.862], [5.532, 7.899, -13.827], [8.518, 2.086, -13.854], [5.555, 2.054, -13.86], [2.712, 7.808, -13.806], [8.509, 7.759, -13.598], [7.075, 0.726, -12.404], [1.304, 0.641, -12.452], [1.333, 3.836, -12.108], [6.786, 6.737, -12.025], [4.165, 0.649, -11.956], [4.042, 3.46, -11.961], [1.354, 6.4, -11.928], [4.119, 6.463, -11.816], [6.355, 2.401, -10.801], [7.889, 4.937, -10.971], [5.52, 4.81, -10.557], [2.143, 2.011, -10.507], [8.512, 2.296, -9.324], [4.354, 2.09, -9.14], [3.578, 6.59, -9.237], [0.442, 6.577, -9.247], [-0.01, 0.086, -7.746], [0.017, 4.41, -7.696], [4.365, -0.13, -7.642], [4.344, 4.428, -7.719], [6.537, 8.716, -6.152], [6.537, 4.358, -6.152], [2.179, 0.0, -6.152], [2.179, 4.358, -6.152], [6.537, 6.537, -4.608], [6.537, 2.179, -4.608], [2.179, 6.537, -4.608], [2.179, 2.179, -4.608], [8.716, 6.537, -3.064], [0.0, 2.179, -3.064], [4.358, 6.537, -3.064], [4.358, 2.179, -3.064], [0.0, 0.0, -1.532], [0.0, 4.358, -1.532], [4.358, 0.0, -1.532], [4.358, 4.358, -1.532], [6.537, 8.716, 0.0], [6.537, 4.358, 0.0], [2.179, 0.0, 0.0], [2.179, 4.358, 0.0], [6.537, 6.537, 1.544], [6.537, 2.179, 1.544], [2.179, 6.537, 1.544], [2.179, 2.179, 1.544], [8.716, 6.537, 3.088], [0.0, 2.179, 3.088], [4.358, 6.537, 3.088], [4.358, 2.179, 3.088], [0.0, 0.0, 4.62], [0.0, 4.358, 4.62], [4.358, 0.0, 4.62], [4.358, 4.358, 4.62], [6.537, 8.716, 6.152], [6.537, 4.358, 6.152], [2.179, 0.0, 6.152], [2.179, 4.358, 6.152], [6.513, 6.487, 7.67], [6.493, 2.237, 7.77], [2.206, 6.585, 7.653], [2.209, 2.128, 7.746], [0.011, 6.557, 9.134], [4.351, 6.606, 9.226], [0.019, 2.24, 9.295], [4.331, 2.102, 9.418], [7.71, 0.002, 10.297], [3.579, 4.437, 10.557], [0.964, 4.474, 10.53], [5.187, 8.611, 10.876], [2.548, 7.797, 12.517], [7.95, 8.039, 12.866], [2.177, 2.289, 12.988], [5.032, 4.752, 12.905], [8.416, 4.79, 12.896], [5.146, 7.896, 13.372], [2.37, 5.302, 13.351], [1.04, 0.392, 14.631], [6.819, 6.127, 14.803], [3.908, 3.116, 14.811], [6.698, 0.66, 14.833], [3.698, 0.546, 14.867], [6.706, 3.218, 14.926], [0.759, 3.352, 14.878], [3.828, 6.244, 15.193], [1.008, 6.415, 15.22], [5.295, 7.888, 16.481], [8.102, 7.85, 16.602], [5.299, 4.903, 16.712], [2.448, 7.84, 16.739], [8.166, 4.946, 16.765], [2.355, 4.88, 16.754], [8.24, 1.971, 16.822], [2.29, 1.98, 16.842], [5.263, 2.054, 16.915], [6.731, 6.393, 18.649], [3.829, 6.341, 18.631], [0.917, 6.351, 18.652], [6.759, 3.408, 18.683], [3.808, 3.422, 18.687], [0.91, 3.383, 18.694], [6.72, 0.535, 18.642], [3.828, 0.566, 18.69], [0.905, 0.516, 18.68], [5.289, 1.996, 20.575], [2.37, 1.996, 20.602], [8.173, 1.982, 20.587], [5.284, 7.755, 20.577], [2.369, 7.734, 20.585], [8.161, 7.747, 20.597], [5.309, 4.953, 20.561], [2.346, 4.929, 20.598], [8.174, 4.956, 20.586], [3.827, 6.336, 22.458], [0.9, 6.347, 22.509], [6.726, 6.344, 22.517], [3.862, 3.414, 22.465], [0.859, 3.414, 22.551], [6.722, 3.44, 22.537], [3.849, 0.578, 22.443], [0.91, 0.587, 22.485], [6.716, 0.576, 22.508]]}}], "notes_on_the_results": {"notes": ["in all of its cells the two crystals have mixed, so the interface isn't abrupt: the barrier there is that of the mixed layer found, and not of the contact's own crystal and face, and the interface energy includes the heat of that reaction, as far as this thin cell and short search let it go", "the search could add or remove atoms at the chemical potentials given, as if from a reservoir, and the interface energy includes what that gained; had the two crystals been their only source, with pure elements left over or the alloy's proportions shifted, the same cells would give 1.03 J/m², or less if those elements reacted in turn", "along (001) this ordered alloy is a stack of pure planes, and the search tried only three of each face's four endings, so which parent compound's layer meets the contact, and a surplus of up to a plane, may come from that limit or from only a slight preference"]}, "run_times": ["structure search with the learned potential PET-MAD, 7 runs (127 to 223 atoms): 600 to 1,693 s each on 16 vCPUs (AMD EPYC, Intel Xeon).", "r²SCAN relaxation in our DFT code, 2 runs (213 to 214 atoms): 261 to 304 s each on 60 vCPUs (Intel Xeon).", "r²SCAN single point in our DFT code (213 atoms): 905 s on 60 vCPUs (Intel Xeon).", "r²SCAN single point in our DFT code (214 atoms): 194 s on 60 vCPUs (Intel Xeon).", "r²SCAN relaxation in our DFT code, 2 runs (127 to 129 atoms): 172 to 259 s each on 16 vCPUs (Intel Xeon).", "r²SCAN single point in our DFT code, 2 runs (127 to 129 atoms): 202 to 610 s each on 16 vCPUs (AMD EPYC, Intel Xeon)."]}